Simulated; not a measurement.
{"formula": "MnAl2Te4", "space_group": "I-42m", "property": "phonon spectrum", "method": {"name": "harmonic phonons by finite displacements in r²SCAN+rVV10", "program": "The DFT code for the forces and phonopy 4.13 for the interpolation, with our own scripts for the force constants and sums", "known_error": "In our tests of r²SCAN on magnetic insulators, mostly with a U, the highest optical frequency at Γ, without any longitudinal shift, was typically 1% from the measured one and at worst 35% (17 crystals), and the entropy, which lacks the spins' part, up to 22% too low (4)."}, "notes": ["The force constants are from frozen waves at 6 distinct wavevectors, on a superlattice that is at least 11 Å across.", "Its magnetic state has less symmetry than its space group, as has any distortion that comes with it, which can split modes, and where it makes two kinds of one named point, the softer is listed.", "The LO–TO splitting is from Born charges and ε∞ found by perturbation theory with PBEsol+U, on the crystal as relaxed in PBEsol+U, with a U of 3.9 eV on Mn, so the longitudinal modes and the highest frequency are less sure than the rest.", "The optical frequencies at Γ are without the shift of the longitudinal modes.", "The sums over the modes are given whether or not the crystal survives to each temperature, and leave out anharmonicity, thermal expansion and the spins' part.", "An instability between the calculated wavevectors could be missed, as could a weak one to a uniform strain.", "The Debye temperature is that of a Debye spectrum with the same mean frequency, and can lie far from the usual one, which rests on the sound waves.", "The dispersion's lines are in the reciprocal axes of the conventional cell, and run from Γ up to the wave that doubles the primitive cell. A point with * is interpolated, which is least sure for the lowest branches, and can make a real mode imaginary. At ζ = 0 the longitudinal modes have their shift for that direction. The moments make some equivalent directions unlike. Each line is only one of those, and its indices don't say which.", "Wavevectors q are in the reciprocal axes of the conventional cell.", "The values leave out spin–orbit coupling.", "The remaining notes are on the crystal's structure and ground state.", "A real form can lie above another if it is made at high pressure or temperature. DFT can also misrank two forms, as r²SCAN puts rutile above anatase, and hcp Co above bcc.", "Without a U, the gap in r²SCAN+rVV10 of a compound with moments on an open d shell can be several times too narrow.", "With spin–orbit coupling a gap in r²SCAN+rVV10 is usually too narrow, so it needn't be nearer the real one than the gap without.", "r²SCAN+rVV10 can choose the wrong magnetic order, or give one to a crystal that really has none."], "caution": "The crystal's structure or ground state is in some doubt; see the notes after the results.", "structure": {"cell": {"a": 5.928, "c": 12.443}, "sites": [["Mn", "2a", 0, 0, 0], ["Al", "4d", 0, 0.5, 0.25], ["Te", "8i", 0.2306, 0.2306, 0.3783]], "relaxed_in": "r²SCAN+rVV10", "starting_structure": "a calculated one from the Materials Project"}, "values": {"has_imaginary_modes": false, "highest_frequency_cm-1": 370, "optical_frequencies_at_gamma_cm-1": [61, 62, 83, 83, 83, 86, 102, 137, 141, 188, 195, 195, 272, 272, 285, 303, 303, 355], "highest_longitudinal_frequency_at_gamma_cm-1": 369, "frequencies_at_zone_boundary_cm-1": {"q = (1/2, 1/2, 0)": [37, 41, 42, 50, 52, 59, 67, 85, 92, 129, 130, 138, 189, 196, 198, 274, 276, 305, 320, 325, 326], "q = (0, 0, 1)": [38, 39, 56, 56, 62, 69, 70, 75, 75, 117, 124, 143, 196, 196, 199, 269, 269, 283, 314, 314, 370], "q = (1/2, 0, 1/2)": [44, 48, 59, 64, 72, 76, 80, 86, 90, 107, 122, 129, 185, 199, 199, 282, 282, 300, 300, 315, 319]}, "dispersion_cm-1": {"(ζ, 0, 0)": {"ζ = 0": [0, 0, 0, 61, 62, 83, 83, 83, 86, 102, 137, 141, 188, 195, 198, 272, 285, 296, 303, 308, 355], "ζ = 1/4*": [26, 34, 44, 65, 72, 72, 75, 86, 87, 103, 132, 136, 185, 197, 198, 274, 284, 299, 303, 308, 340], "ζ = 1/2*": [44, 48, 54, 65, 73, 81, 82, 85, 86, 108, 122, 128, 185, 199, 199, 280, 285, 298, 305, 314, 318], "ζ = 3/4*": [42, 49, 59, 60, 65, 69, 74, 81, 84, 117, 118, 137, 191, 198, 199, 276, 282, 283, 310, 311, 350], "ζ = 1": [38, 39, 56, 56, 62, 69, 70, 75, 75, 117, 124, 143, 196, 196, 199, 269, 269, 283, 314, 314, 370]}, "(ζ, ζ, 0)": {"ζ = 0": [0, 0, 0, 61, 62, 83, 83, 83, 86, 102, 137, 141, 188, 195, 198, 272, 285, 296, 303, 308, 355], "ζ = 1/8*": [16, 21, 37, 61, 72, 73, 77, 85, 88, 103, 135, 139, 186, 195, 199, 272, 284, 298, 302, 309, 348], "ζ = 1/4*": [28, 42, 58, 60, 63, 70, 76, 81, 88, 109, 134, 135, 186, 196, 199, 273, 285, 300, 304, 313, 334], "ζ = 3/8*": [36, 49, 52, 56, 59, 59, 62, 83, 92, 120, 133, 136, 188, 197, 198, 274, 280, 304, 318, 318, 326], "ζ = 1/2": [37, 41, 42, 50, 52, 59, 67, 85, 92, 129, 130, 138, 189, 196, 198, 274, 276, 305, 320, 325, 326]}, "(0, 0, ζ)": {"ζ = 0": [0, 0, 0, 61, 61, 83, 83, 83, 87, 102, 137, 141, 195, 195, 198, 272, 272, 285, 303, 303, 369], "ζ = 1/4*": [13, 13, 22, 61, 61, 80, 82, 82, 84, 104, 138, 139, 195, 195, 198, 271, 271, 284, 304, 304, 369], "ζ = 1/2*": [25, 25, 41, 60, 60, 76, 78, 79, 79, 109, 134, 140, 195, 195, 198, 270, 270, 284, 309, 309, 369], "ζ = 3/4*": [34, 34, 55, 57, 57, 71, 73, 76, 76, 114, 128, 142, 196, 196, 199, 269, 269, 284, 312, 312, 370], "ζ = 1": [38, 39, 56, 56, 62, 69, 70, 75, 75, 117, 124, 143, 196, 196, 199, 269, 269, 283, 314, 314, 370]}}, "density_of_states": {"bin_width_cm-1": 20, "percent_of_modes": [0, 4, 13, 16, 9, 4, 10, 0, 0, 14, 0, 0, 0, 6, 7, 11, 4, 1, 0]}, "mean_frequency_cm-1": 159, "mean_frequency_by_element_cm-1": {"Mn": 158, "Al": 275, "Te": 102}, "debye_temperature_of_the_mean_frequency_K": 305, "widest_gap_cm-1": 69, "branch_groups": [{"branches": 12, "range_cm-1": [0, 143], "kinetic_energy_percent": {"Te": 87}}, {"branches": 3, "range_cm-1": [184, 200], "kinetic_energy_percent": {"Mn": 70, "Te": 30}}, {"branches": 6, "range_cm-1": [269, 370], "kinetic_energy_percent": {"Al": 88, "Te": 11}}], "zero_point_energy_meV_per_atom": 29.6, "vibrational_free_energy_meV_per_atom": {"50 K": 28, "100 K": 22, "200 K": -1, "298 K": -36, "600 K": -185, "1000 K": -441}, "vibrational_entropy_J_per_K_mol_atoms": {"50 K": 6.7, "100 K": 15.8, "200 K": 29.2, "298 K": 38.3, "600 K": 55.1, "1000 K": 67.7}, "isochoric_heat_capacity_J_per_K_mol_atoms": {"50 K": 9.9, "100 K": 16.4, "200 K": 21.7, "298 K": 23.4, "600 K": 24.5, "1000 K": 24.8}, "isochoric_specific_heat_at_298_K_J_per_g_K": 0.264, "mean_on_site_force_constant_N_per_m": {"Mn": 93, "Al": 130, "Te": 108}, "rms_displacement_along_one_axis_at_298_K_Å": {"Mn": 0.129, "Al": 0.117, "Te": 0.116}, "rms_displacement_along_one_axis_at_0_K_Å": {"Mn": 0.052, "Al": 0.055, "Te": 0.042}, "rms_displacement_by_axis_at_298_K_Å": {"Mn": {"c": 0.121, "perpendicular to c": 0.133}, "Al": {"c": 0.122, "perpendicular to c": 0.114}, "Te": {"c": 0.116, "perpendicular to c": 0.116}}}, "ground_state": {"method": "r²SCAN+rVV10", "program": "dft", "energy_above_hull_meV_per_atom": 10, "magnetic_order": "antiferromagnetic"}, "notes_on_the_results": {"notes": ["The zone's boundary is listed only where a wave doubles the cell. The softest mode there has 76% of its kinetic energy on Te and 19% on Mn. Mn moves furthest.", "The forces are those of its calculated antiferromagnetic order at 0 K.", "The remaining notes are on the crystal's structure and ground state.", "The crystal lies 10 meV per atom above another structure of this formula, one built by analogy with a form of MnIn₂Te₄, in space group I-4."]}, "run_times": {"this_property": ["r²SCAN+rVV10 single point, 98 runs (spin-polarised): from 16 s (14 atoms, 64 k-points) to 63 s (28 atoms, 32 k-points) on 16 vCPUs (AMD EPYC), summing to 58 min.", "PBEsol+U single point (14 atoms, 24 k-points, spin-polarised): 18 s on 4 vCPUs (AMD EPYC).", "PBEsol+U single point (14 atoms, 98 k-points, spin-polarised): 16 s on 16 vCPUs (AMD EPYC).", "PBEsol+U relaxation (14 atoms, 24 k-points, spin-polarised, 5 steps): 14 s on 16 vCPUs (AMD EPYC).", "PBEsol+U single point with band energies, 3 runs (14 atoms, 98 k-points, spin-polarised): from 21 s (bands at 15 k-points) to 36 s (bands at 64 k-points) on 16 vCPUs (AMD EPYC), summing to 80 s.", "PBEsol+U DFPT permittivity and Born charges with their ground state (14 atoms, 64 k-points, 600-point k-mesh for the field's response in a reduced basis, spin-polarised): 18 min on 32 vCPUs (Intel Xeon).", "phonopy, phonon spectrum and thermal properties from given force constants (7 atoms): 2 s on 4 vCPUs (Intel Xeon).", "phonopy, phonon density of states from given force constants (7 atoms): 2 s on 4 vCPUs (Intel Xeon).", "phonopy, phonon dispersion from given force constants (7 atoms): 1 s on 4 vCPUs (Intel Xeon).", "Together these used 26 vCPU-hours."]}}